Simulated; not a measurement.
{"formula": "PdSbTe", "space_group": "P2_1/c", "property": "band gap", "method": {"name": "HSE06, without phonons or spin–orbit coupling, but for the values that name the coupling", "program": "dft", "known_error": "In our tests HSE06 closed several narrow gaps, of up to 0.3 eV, and an optical one of 0.75 eV. A zero can also be false where the real crystal has a lower symmetry."}, "notes": ["The calculation keeps the crystal's symmetry, so it could miss a gap that needs orbitals or charges to order, or atoms to pair."], "caution": "The crystal's structure or ground state is in some doubt; see the notes after the results.", "values": {"band_gap_eV": 0.0, "band_gap_with_spin_orbit_eV": 0.0}, "measured": ["Measured on PdSbTe (cobaltite type): band gap 0 eV (a metal, no gap)."], "structure": {"cell": {"a": 6.849, "b": 6.569, "c": 6.814, "beta": 104.88}, "sites": [["Pd", "4e", 0.2468, 0.005, 0.2535], ["Sb", "4e", 0.1365, 0.1313, 0.8636], ["Te", "4e", 0.3535, 0.629, 0.1507]], "relaxed_in": "r²SCAN+rVV10", "starting_structure": "a calculated one from the Alexandria database"}, "ground_state": {"method": "r²SCAN+rVV10", "program": "dft", "energy_above_hull_meV_per_atom": 22, "band_gap_eV": 0.0, "band_gap_with_spin_orbit_eV": 0.0, "magnetic_order": "none"}, "notes_on_the_results": {"notes": ["When HSE06 is made self-consistent with spin–orbit coupling, there is still no gap.", "The remaining notes are on the crystal's structure and ground state.", "The crystal lies 22 meV per atom above another structure of this formula, a measured one (COD 9012265) in space group P2_13."]}, "run_times": {"this_property": ["HSE06 single point with band energies (12 atoms, 48 k-points, bands at 13 k-points): 49 s on 16 vCPUs (Intel Xeon).", "HSE06 single point (12 atoms, 48 k-points): 18 s on 16 vCPUs (AMD EPYC).", "r²SCAN+SOC single point with band energies (12 atoms, 96 k-points, with a search for the band edges over many further k-points): 48 s on 16 vCPUs (Intel Xeon).", "HSE06+SOC single point with band energies (12 atoms, 48 k-points, bands at 3 k-points): 7.8 min on 32 vCPUs (Intel Xeon).", "r²SCAN single point (12 atoms, 36 k-points): 23 s on 4 vCPUs (Intel Xeon).", "r²SCAN single point (12 atoms, 288 k-points): 14 s on 16 vCPUs (AMD EPYC).", "r²SCAN single point with band energies (12 atoms, 144 k-points, bands at 224 k-points): 15 s on 16 vCPUs (AMD EPYC).", "Together these used 4.8 vCPU-hours."]}}